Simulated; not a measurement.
{"material": "Y₂Au on AlN(10-10)", "family": "contacts to nitride semiconductors", "design": {"semiconductor": "AlN", "face": "(10-10)", "contact": "Y2Au"}, "name": "Y₂Au on AlN(10-10)", "semiconductor": "AlN", "semiconductor_face": "(10-10)", "contact": "Y2Au", "contact_structure": "relaxed from COD 2018284", "contact_space_group": "Pnma", "spin": "none, so any magnetic order is left out", "terminating_element": null, "segregated_element": null, "method": "Periodic cells of alternating semiconductor and contact, each with two interfaces and its own orientation of the contact, which takes the strain. The learned potential PET-MAD chose each cell's endings and arrangement. Our DFT code then relaxed all but the semiconductor's middle in r²SCAN (PAW, 480 eV). A barrier joins r²SCAN's Fermi level to the bulk's HSE06 band edges through the electrostatic potential in that middle, with spin–orbit coupling in the valence edge. It and the interface energy are means of the cell's two interfaces. The interface energy is against the bulk semiconductor and the strained contact, whose strain energy is the learned potential's, at the chemical potentials given, which are in the middle of any range that is left free, and against the pure element for any added atoms. That with no reservoir has each cell at the potentials that favour it least, of those that the two crystals allow. A relaxation has settled once its forces are under 0.12 eV/Å and the next step promises under 0.03 eV, or once they are under 0.35 eV/Å and two steps have gained under 0.03 eV.", "check_against_measurements": {"summary": "This method failed its comparison with measurements on such contacts. Against published electron barriers of 13 contacts on GaN and AlN, it was 1.16 eV off (root mean square), though studies of n-type and p-type layers differ by more than that among themselves. Within one study, the difference between two contacts was 1.00 eV off, which is worse than the 0.42 eV of predicting none. AlGaN₂, BN, most compounds and interface energies are unchecked. That comparison came before the search was made to favour stoichiometric faces, and a rerun of most of its cases was still worse than predicting none. The calculated gaps of GaN and AlN are 3.15 and 5.61 eV, against a measured 3.43 (Liu et al., MRS Proceedings) and 6.02 (Physical Review B 82, 075208, 2010). So these values are this method's, and aren't known to be a real contact's.", "properties": {}}, "notes": ["with one cell, the barrier is that of the arrangement found, and another search could give a different one", "every interface is clean and at 0 K; the search lets the outer 3 to 4 Å of each crystal mix, which for a reactive metal can take up most or all of the contact, as that may be only 11 Å thick", "the search is short and can miss the lowest arrangement, and the barriers have no image lowering or band bending", "the k-mesh is shifted to leave out the zone's centre, so states at a band's very edge aren't sampled; a negative barrier means that the Fermi level lies in the band, and its size is rough", "VASP supplied the band edges' small steps from the k-mesh to the true extrema, and the spin–orbit shift", "in choosing the cells, any more or less N than a stoichiometric face has was priced at whichever end of the semiconductor's range of chemical potentials favours it least"], "electron_barrier_eV": 2.82, "hole_barrier_eV": 2.78, "hse06_band_gap_eV": 5.61, "interface_energy_J_per_m2": 0.59, "interface_energy_with_no_reservoir_J_per_m2": 1.35, "values_are": "means over the cells", "cells_without_a_result": 0, "barrier_standard_error_eV": 0.27, "barrier_standard_error_is": "from the 0.27 eV by which such a contact's cells usually scatter", "chemical_potentials_against_the_elements_eV": {"Al": -1.63, "N": -1.63, "Y": -0.55, "Au": -1.1}, "cells": [{"contact_face": "(100)", "contact_strains_percent": [4.4, -0.0], "area_angstrom2": 46.3, "formula": "Al52Au10N54Y18", "electron_barrier_eV": 2.82, "hole_barrier_eV": 2.78, "interface_energy_J_per_m2": 0.59, "rough_electron_barriers_at_the_semiconductors_upper_and_lower_faces_from_the_field_in_its_middle_eV": [3.07, 2.58], "k_mesh": [6, 4, 1], "largest_force_eV_per_angstrom": 0.114, "relaxation_settled": true, "thickest_mixed_layer_angstrom": 0.0, "contact_atoms": 28, "contact_atoms_over_3.6_angstrom_from_the_semiconductors": 18, "structure_from_the_learned_potential": {"lattice_angstrom": [[0.0, 4.974, 0.0], [-9.318, 0.0, 0.0], [-3.848, 0.012, 39.667]], "species": ["Y", "Au", "Au", "Au", "Y", "Y", "Al", "N", "Al", "Al", "N", "N", "Al", "N", "N", "N", "Al", "Al", "N", "Al", "Al", "Al", "N", "N", "N", "N", "N", "Al", "Al", "Al", "Al", "N", "Al", "N", "Al", "N", "Al", "N", "Al", "N", "Al", "N", "Al", "N", "Al", "N", "Al", "N", "Al", "N", "Al", "N", "Al", "N", "Al", "N", "Al", "N", "Al", "N", "Al", "N", "Al", "N", "Al", "N", "Al", "N", "Al", "N", "Al", "N", "Al", "N", "Al", "N", "Al", "N", "Al", "N", "Al", "N", "Al", "N", "Al", "N", "Al", "N", "Al", "N", "Al", "N", "Al", "Al", "N", "N", "Al", "Al", "N", "N", "N", "Al", "N", "N", "Al", "Al", "Al", "N", "Al", "N", "N", "N", "Y", "Y", "Y", "Y", "Au", "Au", "Au", "Y", "Y", "Y", "Y", "Au", "Au", "Y", "Y", "Y", "Y", "Au", "Au", "Y", "Y", "Y"], "cartesian_positions_angstrom": [[-9.21, 0.268, -15.22], [-1.223, 2.764, -14.425], [-6.486, 0.258, -14.077], [-2.548, 0.291, -13.756], [-4.129, 2.738, -13.225], [-7.832, 2.726, -12.994], [-6.22, 4.971, -11.316], [-6.236, 3.049, -11.253], [0.016, 4.935, -11.178], [-3.101, 4.946, -11.211], [-9.232, 3.077, -11.19], [-3.179, 3.066, -11.201], [-1.548, 2.498, -10.408], [-4.677, 0.594, -10.373], [-7.749, 0.606, -10.331], [-1.54, 0.593, -10.374], [-4.704, 2.493, -10.263], [-7.738, 2.496, -10.185], [-1.552, 3.074, -8.579], [-4.669, 4.98, -8.523], [-1.551, 4.973, -8.53], [-7.758, 4.982, -8.489], [-4.676, 3.085, -8.508], [-7.753, 3.094, -8.459], [-3.107, 0.595, -7.655], [-9.324, 0.6, -7.639], [-6.208, 0.603, -7.626], [-3.096, 2.499, -7.636], [-0.022, 2.5, -7.615], [-6.203, 2.496, -7.575], [-6.21, 0.013, -5.812], [-6.21, 3.092, -5.817], [-3.106, 0.014, -5.83], [-3.103, 3.086, -5.851], [-0.002, 0.013, -5.821], [-0.005, 3.088, -5.838], [-7.765, 2.501, -4.931], [-7.765, 0.602, -4.931], [-4.659, 2.501, -4.931], [-4.659, 0.602, -4.931], [-1.553, 2.501, -4.931], [-1.553, 0.602, -4.931], [-4.659, 0.014, -3.138], [-4.659, 3.089, -3.138], [-1.553, 0.014, -3.138], [-1.553, 3.089, -3.138], [-7.765, 0.014, -3.138], [-7.765, 3.089, -3.138], [-6.212, 2.501, -2.242], [-6.212, 0.602, -2.242], [-3.106, 2.501, -2.242], [-3.106, 0.602, -2.242], [0.0, 2.501, -2.242], [0.0, 0.602, -2.242], [-3.106, 0.014, -0.448], [-3.106, 3.089, -0.448], [0.0, 0.014, -0.448], [0.0, 3.089, -0.448], [-6.212, 0.014, -0.448], [-6.212, 3.089, -0.448], [-4.659, 2.501, 0.448], [-4.659, 0.602, 0.448], [-1.553, 2.501, 0.448], [-1.553, 0.602, 0.448], [-7.765, 2.501, 0.448], [-7.765, 0.602, 0.448], [-1.553, 0.014, 2.242], [-1.553, 3.089, 2.242], [-7.765, 0.014, 2.242], [-7.765, 3.089, 2.242], [-4.659, 0.014, 2.242], [-4.659, 3.089, 2.242], [-3.106, 2.501, 3.138], [-3.106, 0.602, 3.138], [0.0, 2.501, 3.138], [0.0, 0.602, 3.138], [-6.212, 2.501, 3.138], [-6.212, 0.602, 3.138], [0.0, 0.014, 4.931], [0.0, 3.089, 4.931], [-6.212, 0.014, 4.931], [-6.212, 3.089, 4.931], [-3.106, 0.014, 4.931], [-3.106, 3.089, 4.931], [-1.55, 2.503, 5.828], [-1.551, 0.602, 5.851], [-7.769, 2.502, 5.822], [-7.769, 0.603, 5.835], [-4.657, 2.501, 5.81], [-4.657, 0.604, 5.84], [-7.777, 4.982, 7.613], [-4.653, 3.095, 7.593], [-4.647, 4.991, 7.628], [-1.547, 4.985, 7.642], [-7.779, 3.088, 7.623], [-1.541, 3.087, 7.63], [-6.208, 2.511, 8.47], [-3.104, 2.511, 8.492], [-6.232, 0.617, 8.512], [-3.092, 0.614, 8.566], [-9.306, 0.59, 8.576], [-9.319, 2.493, 8.556], [-3.192, 3.14, 10.253], [-6.128, 3.13, 10.236], [-6.236, 4.994, 10.268], [-3.105, 5.013, 10.372], [-9.305, 4.95, 10.345], [-0.017, 3.062, 10.336], [-4.66, 2.491, 11.116], [-4.714, 0.625, 11.192], [-1.5, 0.349, 11.453], [-7.737, 0.304, 11.528], [-1.719, 2.674, 11.738], [-7.675, 2.67, 11.682], [-5.517, 0.285, 13.249], [-0.142, 0.254, 13.345], [-4.005, 2.805, 13.724], [-8.498, 2.751, 14.625], [-2.878, 0.307, 14.774], [-5.916, 2.773, 15.773], [-1.751, 2.781, 15.966], [-8.088, 0.289, 16.558], [-4.094, 0.289, 17.406], [-1.257, 0.281, 18.096], [-5.854, 2.772, 18.565], [-8.835, 2.773, 18.883], [-3.218, 2.775, 19.819], [-6.509, 0.286, 20.1], [-0.978, 0.29, 20.92], [-3.885, 0.284, 21.55], [-8.405, 2.772, 21.771], [-5.52, 2.77, 22.483], [-1.526, 2.781, 23.29], [-8.075, 0.279, 23.617]]}, "structure_relaxed_in_r2scan": {"lattice_angstrom": [[0.0, 4.974, 0.0], [-9.318, 0.0, 0.0], [-3.859, 0.021, 39.61]], "species": ["Y", "Au", "Au", "Au", "Y", "Y", "Al", "N", "Al", "Al", "N", "N", "Al", "N", "N", "N", "Al", "Al", "N", "Al", "Al", "Al", "N", "N", "N", "N", "N", "Al", "Al", "Al", "Al", "N", "Al", "N", "Al", "N", "Al", "N", "Al", "N", "Al", "N", "Al", "N", "Al", "N", "Al", "N", "Al", "N", "Al", "N", "Al", "N", "Al", "N", "Al", "N", "Al", "N", "Al", "N", "Al", "N", "Al", "N", "Al", "N", "Al", "N", "Al", "N", "Al", "N", "Al", "N", "Al", "N", "Al", "N", "Al", "N", "Al", "N", "Al", "N", "Al", "N", "Al", "N", "Al", "N", "Al", "Al", "N", "N", "Al", "Al", "N", "N", "N", "Al", "N", "N", "Al", "Al", "Al", "N", "Al", "N", "N", "N", "Y", "Y", "Y", "Y", "Au", "Au", "Au", "Y", "Y", "Y", "Y", "Au", "Au", "Y", "Y", "Y", "Y", "Au", "Au", "Y", "Y", "Y"], "cartesian_positions_angstrom": [[-9.15, 0.268, -15.195], [-1.188, 2.771, -14.459], [-6.423, 0.259, -14.124], [-2.466, 0.314, -13.706], [-4.095, 2.749, -13.234], [-7.848, 2.721, -12.981], [-6.232, 4.977, -11.312], [-6.238, 3.076, -11.225], [0.016, 4.968, -11.246], [-3.098, 4.961, -11.22], [-9.233, 3.095, -11.156], [-3.179, 3.084, -11.176], [-1.544, 2.508, -10.414], [-4.682, 0.604, -10.365], [-7.749, 0.62, -10.314], [-1.54, 0.601, -10.358], [-4.708, 2.501, -10.274], [-7.743, 2.505, -10.185], [-1.553, 3.081, -8.558], [-4.669, 4.985, -8.542], [-1.549, 4.98, -8.551], [-7.76, 4.992, -8.51], [-4.676, 3.09, -8.496], [-7.754, 3.102, -8.442], [-3.107, 0.598, -7.65], [-9.324, 0.603, -7.631], [-6.206, 0.607, -7.618], [-3.097, 2.502, -7.644], [-0.023, 2.504, -7.621], [-6.204, 2.5, -7.582], [-6.21, 0.014, -5.824], [-6.21, 3.092, -5.806], [-3.106, 0.015, -5.843], [-3.104, 3.086, -5.84], [-0.002, 0.014, -5.833], [-0.005, 3.089, -5.826], [-7.765, 2.501, -4.931], [-7.765, 0.602, -4.931], [-4.659, 2.501, -4.931], [-4.659, 0.602, -4.931], [-1.553, 2.501, -4.931], [-1.553, 0.602, -4.931], [-4.659, 0.014, -3.138], [-4.659, 3.089, -3.138], [-1.553, 0.014, -3.138], [-1.553, 3.089, -3.138], [-7.765, 0.014, -3.138], [-7.765, 3.089, -3.138], [-6.212, 2.501, -2.242], [-6.212, 0.602, -2.242], [-3.106, 2.501, -2.242], [-3.106, 0.602, -2.242], [0.0, 2.501, -2.242], [0.0, 0.602, -2.242], [-3.106, 0.014, -0.448], [-3.106, 3.089, -0.448], [0.0, 0.014, -0.448], [0.0, 3.089, -0.448], [-6.212, 0.014, -0.448], [-6.212, 3.089, -0.448], [-4.659, 2.501, 0.448], [-4.659, 0.602, 0.448], [-1.553, 2.501, 0.448], [-1.553, 0.602, 0.448], [-7.765, 2.501, 0.448], [-7.765, 0.602, 0.448], [-1.553, 0.014, 2.242], [-1.553, 3.089, 2.242], [-7.765, 0.014, 2.242], [-7.765, 3.089, 2.242], [-4.659, 0.014, 2.242], [-4.659, 3.089, 2.242], [-3.106, 2.501, 3.138], [-3.106, 0.602, 3.138], [0.0, 2.501, 3.138], [0.0, 0.602, 3.138], [-6.212, 2.501, 3.138], [-6.212, 0.602, 3.138], [0.0, 0.014, 4.931], [0.0, 3.089, 4.931], [-6.212, 0.014, 4.931], [-6.212, 3.089, 4.931], [-3.106, 0.014, 4.931], [-3.106, 3.089, 4.931], [-1.55, 2.502, 5.839], [-1.55, 0.6, 5.841], [-7.769, 2.501, 5.832], [-7.769, 0.602, 5.825], [-4.658, 2.5, 5.818], [-4.657, 0.602, 5.829], [-7.779, 4.982, 7.62], [-4.657, 3.092, 7.588], [-4.65, 4.988, 7.635], [-1.545, 4.986, 7.651], [-7.778, 3.089, 7.618], [-1.542, 3.088, 7.626], [-6.211, 2.508, 8.487], [-3.107, 2.51, 8.5], [-6.232, 0.614, 8.499], [-3.093, 0.614, 8.548], [-9.305, 0.593, 8.567], [-9.317, 2.495, 8.569], [-3.204, 3.138, 10.244], [-6.131, 3.127, 10.233], [-6.234, 4.992, 10.272], [-3.109, 5.015, 10.372], [-9.294, 4.954, 10.36], [-0.004, 3.069, 10.328], [-4.667, 2.499, 11.138], [-4.711, 0.635, 11.168], [-1.504, 0.365, 11.419], [-7.725, 0.323, 11.502], [-1.708, 2.675, 11.706], [-7.672, 2.693, 11.711], [-5.527, 0.301, 13.23], [-0.218, 0.266, 13.408], [-3.949, 2.827, 13.728], [-8.536, 2.757, 14.666], [-2.974, 0.318, 14.855], [-5.913, 2.776, 15.731], [-1.779, 2.788, 16.0], [-8.111, 0.292, 16.528], [-4.139, 0.295, 17.469], [-1.258, 0.294, 18.11], [-5.861, 2.778, 18.526], [-8.858, 2.779, 18.866], [-3.215, 2.781, 19.836], [-6.544, 0.29, 20.058], [-0.975, 0.294, 20.932], [-3.894, 0.291, 21.528], [-8.398, 2.775, 21.727], [-5.498, 2.774, 22.445], [-1.464, 2.779, 23.318], [-8.019, 0.277, 23.629]]}}], "notes_on_the_results": {"notes": ["the search could add or remove atoms at the chemical potentials given, as if from a reservoir, and the interface energy includes what that gained; had the two crystals been their only source, with pure elements left over, the same cells would give 1.35 J/m², or less if those elements reacted in turn"]}, "run_times": ["structure search with the learned potential PET-MAD (134 atoms): 383 s on 16 vCPUs (Intel Xeon).", "r²SCAN relaxation in our DFT code (134 atoms): 200 s on 16 vCPUs (Intel Xeon).", "r²SCAN single point in our DFT code (134 atoms): 570 s on 16 vCPUs (Intel Xeon)."]}